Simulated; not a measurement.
{"formula": "SrZn2Al", "space_group": "Cmcm", "property": "plasma frequency and Fermi velocity", "method": {"name": "r²SCAN", "program": "The DFT code and BoltzTraP2 26.3.1", "known_error": "In our tests on 28 metals, its plasma frequencies missed the measured ones by 13% in the median and were mostly too high, most of all in the magnets Fe and FeSn, at 1.7 and 2.6 times the measured."}, "notes": ["BoltzTraP2 interpolated the bands from 3661 irreducible k-points. The sums over the Fermi surface are at 300 K, without spin–orbit coupling. The plasma frequency is Drude's, unscreened. All electrons are taken to have one mean free path λ, which isn't calculated. Correlations that make electrons heavier are left out."], "values": {"plasma_frequency_eV": 4.31, "rms_fermi_velocity_1e5_m_per_s": 6.55, "resistivity_times_mean_free_path_1e-16_ohm_m2": 18.5, "lowest_plasma_frequency_eV": 3.62, "highest_plasma_frequency_eV": 4.91, "resistivity_times_mean_free_path_along_best_axis_1e-16_ohm_m2": 15.3, "resistivity_times_mean_free_path_along_worst_axis_1e-16_ohm_m2": 22.9}, "structure": {"cell": {"a": 4.301, "b": 11.744, "c": 7.065}, "sites": [["Sr", "4c", 0, 0.0578, 0.25], ["Zn", "8f", 0, 0.3391, 0.067], ["Al", "4c", 0, 0.7744, 0.25]], "relaxed_in": "r²SCAN", "starting_structure": "a calculated one from the Alexandria database"}, "ground_state": {"method": "r²SCAN", "program": "dft", "energy_above_hull_meV_per_atom": 65, "magnetic_order": "none"}, "notes_on_the_results": {"notes": ["The plasma frequency is 4.91 eV along a, 4.30 along c and 3.62 along b, with a root mean square of 4.31. On their own k-mesh, these sums have 0.37 states per eV and atom at the Fermi level.", "The resistivity times λ is 15.3 × 10⁻¹⁶ Ω m² along a, 18.8 along c and 22.9 along b, with a harmonic mean of 18.5."]}, "run_times": {"this_property": ["r²SCAN single point with band energies (8 atoms, 240 k-points, bands at 88 k-points): 15 s on 4 vCPUs (AMD EPYC).", "r²SCAN single point with band energies, 9 runs (8 atoms, 240 k-points): from 10 s (bands at 320 k-points) to 31 s (bands at 1,831 k-points) on 16 vCPUs, summing to 2.8 min.", "BoltzTraP2, band interpolation and Boltzmann transport, 4 runs (8 atoms, 5 bands): from 8 s (88 irreducible k-points) to 15 s (1,326 irreducible k-points) on 4 vCPUs (AMD EPYC), summing to 40 s.", "BoltzTraP2, band interpolation and Boltzmann transport (8 atoms, 5 bands, 3,661 irreducible k-points): 43 s on 32 vCPUs (Intel Xeon).", "Together these used 71 vCPU-minutes."]}}